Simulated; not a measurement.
{"formula": "RbMn2PuI8", "space_group": "P-3", "property": "orbital make-up of the electronic states", "method": {"name": "r²SCAN+U (U = 1.7 eV on Mn and 1 eV on Pu), with Löwdin's projections of the states", "program": "dft", "known_error": "We haven't tested it with a U on an f shell, and without a U another choice of orbitals often changes a share by 10 to 60% of itself, and typically moves a centre by 0.1 eV, or by 0.3 for an early metal's d and 0.7 for a metal's p."}, "notes": ["The DFT code projects the states on free atoms' orbitals, made orthogonal by Löwdin's method, and our own script averages over energy, so counts and shares are approximate.", "A shell's centre is the mean energy of the middle 80% of its filled states, over all its element's atoms, and its marks are the means around their 10% and 90% points. Its count includes its share of the bonds, so a formally empty shell has one too.", "Energies are from the valence-band top, and states are counted down to −12 eV, or −17 for Rb 4p, Pu 6d and I 5p. A shell may have gaps between its marks, so its centre is a mean and needn't be a level. Weight in a distant band can pull a mark far out, and the centre too.", "The U lowers the filled states of the shell that it acts on and raises the empty ones, so these figures depend on its size.", "In reality the 5f states of Pu are much changed by spin–orbit coupling and by correlation, which are left out, so their figures are only a rough guide.", "The shares of the highest filled and the lowest empty state are means over any states that are degenerate with them. Those within 0.3 eV can differ, since a flatter band nearby can outweigh that state.", "The rest of the states lies in shells that aren't named, such as most elements' outer s, or in no orbital, as between the atoms. Most metals' empty p shells aren't projected on, so their neighbours' counts and shares take in part of that weight.", "The d shell of Pu is wide enough to take in part of the neighbours' states, so its weight in the filled states can be too high.", "These states are calculated without spin–orbit coupling, which would split I 5p and Rb 4p.", "The remaining notes are on the crystal's structure and ground state.", "In our tests on five chlorides and bromides, the gap in r²SCAN with a U was up to 1.5 eV too narrow.", "r²SCAN+U can choose the wrong magnetic order, or give one to a crystal that really has none."], "caution": "The crystal's structure or ground state is in some doubt; see the notes after the results.", "structure": {"cell": {"a": 7.536, "c": 10.889}, "sites": [["Rb", "1a", 0, 0, 0], ["Mn", "2d", "1/3", "2/3", 0.2461], ["Pu", "1b", 0, 0, 0.5], ["I", "2d", "1/3", "2/3", 0.0041], ["I", "6g", 0.0147, 0.3367, 0.6727]], "relaxed_in": "r²SCAN+U (U = 1.7 eV on Mn and 1 eV on Pu)", "starting_structure": "a calculated one from the Alexandria database"}, "values": {"filled_shells": {"Rb 4p": {"electrons_per_atom": 6.0, "centre_eV": -10.78, "lower_mark_eV": -10.8, "upper_mark_eV": -10.7}, "Mn 3d": {"electrons_per_atom": 5.2, "centre_eV": -3.94, "lower_mark_eV": -4.3, "upper_mark_eV": -1.8}, "Pu 6d": {"electrons_per_atom": 2.0, "centre_eV": null, "lower_mark_eV": null, "upper_mark_eV": -1.4}, "Pu 5f": {"electrons_per_atom": 5.3, "centre_eV": -1.33, "lower_mark_eV": -2.2, "upper_mark_eV": -0.7}, "I 5p": {"electrons_per_atom": 5.4, "centre_eV": -1.74, "lower_mark_eV": -3.3, "upper_mark_eV": -0.6}}, "shares_within_0.3_eV_of_the_valence_band_top_percent": {"I 5p": 94, "Mn 3d": 4, "Pu 5f": 1, "the rest": 1}, "shares_within_0.3_eV_of_the_conduction_band_bottom_percent": {"Pu 5f": 90, "I 5p": 8, "the rest": 1}, "shares_of_the_highest_filled_state_percent": {"I 5p": 96, "Mn 3d": 3}, "shares_of_the_lowest_empty_state_percent": {"Pu 5f": 92, "I 5p": 6, "the rest": 2}, "other_spins_edge_below_the_valence_band_top_eV": 0.24, "other_spins_edge_above_the_conduction_band_bottom_eV": 1.71, "top_and_bottom_have_opposite_spins": false}, "ground_state": {"method": "r²SCAN+U", "program": "dft", "energy_above_hull_meV_per_atom": 60, "magnetic_order": "ferromagnetic", "kind_of_order_is_decided_in_this_method": false}, "notes_on_the_results": {"notes": ["Part of Pu 6d lies far down, among the s bands, which pull its lower mark down to −12.2 eV, and can pull its centre too, which comes out at −4.01 eV, so neither is given as a value.", "The highest energy at which Rb 4p holds most of the states is −10.74 eV, and the next band begins 6.25 eV above that.", "The remaining notes are on the crystal's structure and ground state.", "The ground state's moments on plutonium are the spins alone, without the orbital moments that spin–orbit coupling brings. The real moments on plutonium, and their order, may be quite different, or they may vanish.", "The magnetic order is undecided, since the lowest states are too close to rank with confidence.", "The gap depends on the order: in r²SCAN+U and on the same k-points, another state, with opposed spins and no net moment, has a gap that is 0.11 eV wider.", "An order of the f orbitals strains the crystal by up to 0.3% and shifts atoms by up to 0.01 Å, which is averaged out in the structure that is given.", "The electrons with a U may settle in several states, and this is the lowest that a search found in this cell."]}, "run_times": {"this_property": ["r²SCAN+U single point with density of states (12 atoms, 48 k-points, 405-point k-mesh for the density of states, spin-polarised): 14 min on 16 vCPUs (Intel Xeon)."]}}